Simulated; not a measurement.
{"material": "A free film of tetragonal (P4₂/nmc) Hf0.5Zr0.5O2 with (101) faces, 6 layers of cations thick, at its crystal's own lattice, with 2 × (H2O taken up) on each face of the cell, doped with 1 × (2 Y for Hf and 1 O vacancy) in the cell", "series": ["A free film of tetragonal (P4₂/nmc) Hf0.5Zr0.5O2 with (101) faces, 6 layers of cations thick, at its crystal's own lattice, with both faces ended alike, doped with 1 × (2 Y for Hf and 1 O vacancy) in the cell. What changes is the ending.", "A free film of a compound in the phase tetragonal (P4₂/nmc) with (101) faces, 6 layers of cations thick, at its crystal's own lattice, with 2 × (H2O taken up) on each face of the cell, doped with 1 × (2 Y for the host's cation and 1 O vacancy) in the cell. What changes is the compound.", "A free film of Hf0.5Zr0.5O2, 6 layers of cations thick, with 4 in each, at its crystal's own lattice, with 2 × (H2O taken up) on each face of the cell, doped with 1 × (2 Y for Hf and 1 O vacancy) in the cell. What changes is the phase and its face.", "A free film of tetragonal (P4₂/nmc) Hf0.5Zr0.5O2 with (101) faces, 6 layers of cations thick, at its crystal's own lattice, with 2 × (H2O taken up) on each face of the cell, doped with 1 × (a dopant's neutral group) in the cell. What changes is the dopant."], "method": "Plane-wave PAW DFT in VASP 6.6.1, with static nuclei and a 600 eV cutoff, on a neutral periodic film of Zr12Hf10Y2O51H8 with 14 Å of vacuum and a dipole correction. It was cut from the crystal's r²SCAN+rVV10 structure (indexed on a cell of 3.580, 3.580 and 5.181 Å at 90.0°, 90.0° and 90.0°), with a face of 7.159 × 7.243 Å at 60.4°. Hf and Zr fill alternate planes, which cross the film. Energies are on a 1×2 k-mesh that is shifted off Γ. Levels are on a 2×2 one with Γ, which can miss a band's edge, and so are HSE06's energies, as differences from r²SCAN+rVV10's. One-shot HSE06 is HSE06's energy and levels on r²SCAN+rVV10's orbitals, without self-consistency. There is no vibrational energy, substrate or electrode. The cell has 24 cation sites, 4 in each layer, so the dopants aren't dilute. At each depth the learned potential PET-MAD, with an electrostatic term of ours, searched their sites and surroundings, from the undoped film's r²SCAN+rVV10 structure. The dopants stay in the named layers of cations, or for an anion beside them, and anything that only balances their charge may lie about a layer further. The middle is only 2 layers under a face's, so it isn't the bulk. It is both central layers, which dopants may share, so the sign of the vacuum's step there can depend on which the search took. The faces' water and hydroxyls start as in the undoped film. Their protons may move, and their O may be replaced or taken, but they weren't otherwise searched again. A vacancy is the undoped film's site that ends empty, so one at an adsorbed water's or hydroxyl's place means that this has filled the vacancy in the lattice. A dopant may also take a Zr's place, and that Zr then takes a nearby Hf's in its layer. r²SCAN+rVV10 relaxed the lowest few, with every atom free and steps from PET-MAD, and the other functionals' values are single points on the lowest that keeps the phase, or failing that the lowest. For the solution energy the undoped film takes up 2 cations of bixbyite Y2O3 and gives off 2 cations of monoclinic HfO2. By our own mark, a doped film keeps its phase if the bonds of the half of its cations that lie furthest from the dopants are, as vectors, within 0.16 Å of the undoped film's on average.", "known_errors": ["r²SCAN+rVV10's segregation energies, against 4 estimated from annealed surfaces (Y in ZrO2 and Al2O3, Ca in MgO and Mg in Al2O3): 143% off on average (our mark is 50%), and 3 are too large in size; 4 of 4 have the right sign. This missed our marks. Their trends across dopants, and the solution energies, are unchecked.", "The crystals' ionisation energies in HSE06, one-shot or self-consistent, against 9 from photoemission on oxides and GaN: 7% off on average (our mark is 10%), and 3 are too large in size; the changes between them are 71% off (mark 50%), and 24 of 27 go the right way. This missed our marks.", "A search with twice the effort, from another seed, found a lower form, by over 0.05 eV a cell, in 3 of 35 of the dopants' depths that keep their phase. The largest gain was 1.05 eV a cell, or 70% of their mean solution energy.", "With hydrogen on the faces, the levels depend on which of several nearly tied arrangements is lowest. In 33 of our first 94 watered films with several forms, those within 0.1 eV of each other differed by over 0.5 eV in the vacuum's step, and by up to 1.9 eV, or 30% of an ionisation energy.", "In PBEsol, Quantum ESPRESSO's energies for each area differ from VASP's by 1.1% on average, in 82 of our bare films.", "On average over the 306 of our bare Hf0.5Zr0.5O2 films that had both, one-shot HSE06 differs from self-consistent HSE06 by 0.2% in the energy for each area, +0.05 eV (+0.6%) in the ionisation energy and +0.13 eV (+2.4%) in the gap.", "A dopant's own empty level may be further off. One-shot gaps are wider than self-consistent ones by 10% in TiO2, 32% in CeO2, and within 5% of them in our other compounds that had both.", "A doped film often has several nearly tied forms, and which is lowest can change the vacuum's step by 1 eV, or as much as its whole size."], "thickness_at_the_crystal's_density_nm": 1.77, "segregation_energy_eV_per_Y": {"about": "The film's energy with the dopants there, over that with them in its middle.", "in the top layer": {"r²SCAN+rVV10": -0.454, "r²SCAN": -0.403, "PBEsol": -0.28, "LDA": -0.25, "one-shot HSE06": -0.315, "methods_agree_on_the_sign": "yes"}, "in the second layer": {"r²SCAN+rVV10": -0.092, "r²SCAN": -0.089, "PBEsol": -0.067, "LDA": -0.048, "one-shot HSE06": -0.065, "methods_agree_on_the_sign": "yes"}}, "about_the_edges": "Against the vacuum beside each face. The film's own edges are its last filled and first empty levels, wherever in the film they lie.", "the_undoped_film's_own_edges_eV": {"r²SCAN+rVV10": {"top": {"ionisation_energy": 6.91, "electron_affinity": 2.35}, "bottom": {"ionisation_energy": 6.61, "electron_affinity": 2.05}, "gap": 4.56}, "one-shot HSE06": {"top": {"ionisation_energy": 7.68, "electron_affinity": 1.84}, "bottom": {"ionisation_energy": 7.38, "electron_affinity": 1.54}, "gap": 5.84}}, "about_the_sites": "Coordinations are Hoppe's effective ones, with their weighted bond lengths, and charges are Bader's. A vacancy's place is the undoped film's O site that is left over when the others are paired with the doped film's anions. Those often move so that two or more sites share the vacancy, and another of them, a few Å away, could then as well have been given.", "with_the_dopants": {"in the top layer": {"search": "PET-MAD relaxed 1437 starts, of which 101 left the phase, and r²SCAN+rVV10 relaxed 3. Of PET-MAD's starts, 9 came from the forms that like dopants or hosts take. The others ended +0.05 and +0.08 eV from this one.", "r²SCAN+rVV10_change_in_the_bonds_far_from_them_A": 0.01, "that_change_in_each_layer_from_the_top_A": [0.56, 0.25, 0.09, 0.03, 0.01, 0.0], "solution_energy_eV_per_Y": {"r²SCAN+rVV10": -0.716, "r²SCAN": -0.668, "PBEsol": -0.577, "LDA": -0.619, "one-shot HSE06": -0.626, "methods_agree_on_the_sign": "yes"}, "change_from_the_undoped_film_in_the_top's_vacuum_over_the_bottom's_eV": {"r²SCAN+rVV10": -1.63, "r²SCAN": -1.64, "PBEsol": -1.52, "LDA": -1.53}, "the_film's_own_edges_eV": {"r²SCAN+rVV10": {"top": {"ionisation_energy": 5.57, "electron_affinity": 0.93}, "bottom": {"ionisation_energy": 6.9, "electron_affinity": 2.26}, "gap": 4.64}, "one-shot HSE06": {"top": {"ionisation_energy": 6.38, "electron_affinity": 0.82}, "bottom": {"ionisation_energy": 7.71, "electron_affinity": 2.15}, "gap": 5.55}}, "r²SCAN+rVV10_sites": [{"what": "Y", "depth_under_the_top_layer_A": 0.01, "coordination": 6.8, "bond_A": 2.3, "bader_charge_e": 2.26}, {"what": "Y", "depth_under_the_top_layer_A": 0.05, "distances_to_those_before_A": [3.56], "coordination": 6.8, "bond_A": 2.306, "bader_charge_e": 2.26}, {"what": "O vacancy", "depth_under_the_top_layer_A": -1.92, "distances_to_those_before_A": [3.81, 2.03]}]}, "in the second layer": {"search": "PET-MAD relaxed 1438 starts, of which 119 left the phase, and r²SCAN+rVV10 relaxed 5. Of PET-MAD's starts, 8 came from the forms that like dopants or hosts take. The others ended +0.07, +0.08, +0.08 and +0.10 eV from this one.", "r²SCAN+rVV10_change_in_the_bonds_far_from_them_A": 0.06, "that_change_in_each_layer_from_the_top_A": [0.49, 0.43, 0.44, 0.1, 0.03, 0.04], "solution_energy_eV_per_Y": {"r²SCAN+rVV10": -0.354, "r²SCAN": -0.353, "PBEsol": -0.364, "LDA": -0.416, "one-shot HSE06": -0.376, "methods_agree_on_the_sign": "yes"}, "change_from_the_undoped_film_in_the_top's_vacuum_over_the_bottom's_eV": {"r²SCAN+rVV10": 0.43, "r²SCAN": 0.43, "PBEsol": 0.4, "LDA": 0.42}, "the_film's_own_edges_eV": {"r²SCAN+rVV10": {"top": {"ionisation_energy": 6.83, "electron_affinity": 2.76}, "bottom": {"ionisation_energy": 6.1, "electron_affinity": 2.04}, "gap": 4.06}, "one-shot HSE06": {"top": {"ionisation_energy": 7.59, "electron_affinity": 2.27}, "bottom": {"ionisation_energy": 6.86, "electron_affinity": 1.54}, "gap": 5.32}}, "r²SCAN+rVV10_sites": [{"what": "Y", "depth_under_the_top_layer_A": 2.97, "coordination": 7.5, "bond_A": 2.335, "bader_charge_e": 2.26}, {"what": "Y", "depth_under_the_top_layer_A": 2.96, "distances_to_those_before_A": [3.56], "coordination": 7.5, "bond_A": 2.337, "bader_charge_e": 2.26}, {"what": "O vacancy", "depth_under_the_top_layer_A": 5.07, "distances_to_those_before_A": [4.01, 4.05]}]}, "in the middle": {"search": "PET-MAD relaxed 891 starts, of which 277 left the phase, and r²SCAN+rVV10 relaxed 3. Of PET-MAD's starts, 13 came from the forms that like dopants or hosts take. The others ended +0.00 and +0.07 eV from this one.", "r²SCAN+rVV10_change_in_the_bonds_far_from_them_A": 0.11, "that_change_in_each_layer_from_the_top_A": [0.13, 0.27, 0.45, 0.44, 0.11, 0.08], "solution_energy_eV_per_Y": {"r²SCAN+rVV10": -0.262, "r²SCAN": -0.265, "PBEsol": -0.297, "LDA": -0.369, "one-shot HSE06": -0.311, "methods_agree_on_the_sign": "yes"}, "change_from_the_undoped_film_in_the_top's_vacuum_over_the_bottom's_eV": {"r²SCAN+rVV10": 0.25, "r²SCAN": 0.25, "PBEsol": 0.23, "LDA": 0.23}, "the_film's_own_edges_eV": {"r²SCAN+rVV10": {"top": {"ionisation_energy": 6.89, "electron_affinity": 2.68}, "bottom": {"ionisation_energy": 6.34, "electron_affinity": 2.12}, "gap": 4.21}, "one-shot HSE06": {"top": {"ionisation_energy": 7.67, "electron_affinity": 2.19}, "bottom": {"ionisation_energy": 7.12, "electron_affinity": 1.64}, "gap": 5.49}}, "r²SCAN+rVV10_sites": [{"what": "Y", "depth_under_the_top_layer_A": 6.0, "coordination": 7.4, "bond_A": 2.321, "bader_charge_e": 2.26}, {"what": "Y", "depth_under_the_top_layer_A": 5.95, "distances_to_those_before_A": [3.56], "coordination": 7.2, "bond_A": 2.325, "bader_charge_e": 2.26}, {"what": "O vacancy", "depth_under_the_top_layer_A": 8.0, "distances_to_those_before_A": [4.05, 3.97]}]}}, "r²SCAN+rVV10_structure_with_the_dopants_in_the_top_layer": {"cell_A": [[7.159, 0.0, 0.0], [3.58, 6.297, 0.0], [0.0, 0.0, 34.3]], "fractional_positions": {"H": "0.5604 0.0747 0.7959; 0.1483 0.2526 0.7718; 0.6028 0.3463 0.7712; 0.5694 0.7993 0.7666; 0.4941 0.0199 0.2226; 0.9933 0.0198 0.2225; 0.0649 0.3777 0.2041; 0.5649 0.3769 0.2041", "O": "0.4602 0.0612 0.7793; 0.6304 0.6934 0.7457; 0.0930 0.2858 0.7455; 0.6055 0.3106 0.7441; 0.1437 0.7531 0.7345; 0.7423 0.9599 0.6973; 0.3117 0.9537 0.6941; 0.3129 0.3947 0.6894; 0.7784 0.4311 0.6856; 0.4087 0.6348 0.6500; 0.9566 0.6298 0.6485; 0.9711 0.0624 0.6456; 0.4631 0.0871 0.6362; 0.0960 0.2929 0.6076; 0.6132 0.3036 0.6068; 0.6338 0.7271 0.6006; 0.1377 0.7376 0.5971; 0.7654 0.9582 0.5646; 0.2824 0.9598 0.5635; 0.3073 0.3895 0.5586; 0.8036 0.4036 0.5536; 0.4385 0.6223 0.5217; 0.9451 0.6251 0.5213; 0.9749 0.0543 0.5135; 0.4778 0.0556 0.5124; 0.6137 0.2846 0.4784; 0.1098 0.2839 0.4784; 0.6450 0.7163 0.4707; 0.1437 0.7210 0.4689; 0.7788 0.9478 0.4357; 0.2806 0.9488 0.4355; 0.3166 0.3743 0.4269; 0.8167 0.3747 0.4267; 0.9498 0.6081 0.3923; 0.4497 0.6078 0.3923; 0.9853 0.0368 0.3834; 0.4853 0.0378 0.3828; 0.1198 0.2678 0.3501; 0.6202 0.2681 0.3499; 0.1587 0.6901 0.3405; 0.6587 0.6902 0.3404; 0.2892 0.9285 0.3049; 0.7898 0.9283 0.3049; 0.3290 0.3500 0.2942; 0.8292 0.3501 0.2941; 0.4611 0.5859 0.2621; 0.9611 0.5861 0.2620; 0.5087 0.9896 0.2502; 0.0093 0.9896 0.2502; 0.6355 0.2373 0.2153; 0.1356 0.2378 0.2152", "Zr": "0.4456 0.1150 0.7185; 0.4355 0.6149 0.7090; 0.7876 0.9313 0.6242; 0.2879 0.9369 0.6236; 0.6241 0.2598 0.5389; 0.1236 0.2596 0.5383; 0.9619 0.5829 0.4522; 0.4631 0.5817 0.4522; 0.3011 0.9057 0.3651; 0.8014 0.9054 0.3650; 0.6427 0.2229 0.2737; 0.1429 0.2227 0.2736", "Y": "0.9480 0.6080 0.7124; 0.9567 0.0957 0.7114", "Hf": "0.7883 0.4347 0.6263; 0.2872 0.4317 0.6241; 0.6249 0.7564 0.5391; 0.1245 0.7587 0.5384; 0.9643 0.0784 0.4532; 0.4646 0.0788 0.4532; 0.3072 0.3938 0.3676; 0.8069 0.3942 0.3675; 0.1526 0.7031 0.2824; 0.6527 0.7029 0.2823"}}, "run_times": ["a crystal's r²SCAN+rVV10 relaxation in VASP, with steps from PET-MAD, 2 runs (12 atoms): 246 to 473 s each on 16 vCPUs (AMD EPYC).", "a search of the faces with the learned potential PET-MAD, 4 runs (72 to 84 atoms): 333 to 1,520 s each on 16 vCPUs (AMD EPYC).", "a film's r²SCAN+rVV10 relaxation in VASP, with steps from PET-MAD, 21 runs (72 to 84 atoms): 780 to 2,303 s each on 16 vCPUs (AMD EPYC, Intel Xeon).", "a search of the dopants' sites with the learned potential PET-MAD, 16 runs (83 atoms): 389 to 1,920 s each on 32 vCPUs (AMD EPYC, Intel Xeon).", "a search of the dopants' sites with the learned potential PET-MAD, 7 runs (83 atoms): 69 to 210 s each on 8 vCPUs (AMD EPYC, Intel Xeon).", "a film's single points in VASP, in r²SCAN+rVV10, r²SCAN, PBEsol and the LDA, with Bader's charges by critic2, 4 runs (83 to 84 atoms): 1,418 to 2,459 s each on 16 vCPUs (AMD EPYC, Intel Xeon).", "a film's one-shot HSE06 single point in VASP, after one in r²SCAN+rVV10, 4 runs (83 to 84 atoms): 1,284 to 2,065 s each on 32 vCPUs (AMD EPYC, Intel Xeon).", "a crystal's single points in VASP, in r²SCAN+rVV10, r²SCAN, PBEsol and the LDA, with Bader's charges by critic2 (12 atoms): 261 s on 8 vCPUs (AMD EPYC).", "a crystal's one-shot HSE06 single point in VASP, after one in r²SCAN+rVV10, 2 runs (12 atoms): 135 to 313 s each on 8 vCPUs (AMD EPYC).", "a crystal's r²SCAN+rVV10 relaxation in VASP, with steps from PET-MAD (40 atoms): 1,171 s on 32 vCPUs (AMD EPYC).", "a crystal's single points in VASP, in r²SCAN+rVV10, r²SCAN, PBEsol and the LDA, with Bader's charges by critic2 (40 atoms): 1,337 s on 32 vCPUs (AMD EPYC).", "a crystal's one-shot HSE06 single point in VASP, after one in r²SCAN+rVV10 (40 atoms): 751 s on 16 vCPUs (AMD EPYC).", "a crystal's single points in VASP, in r²SCAN+rVV10, r²SCAN, PBEsol and the LDA, with Bader's charges by critic2 (12 atoms): 176 s on 16 vCPUs (AMD EPYC)."]}